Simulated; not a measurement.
{"formula": "NaMnSb", "space_group": "P4/nmm", "property": "magnetocrystalline anisotropy and orbital moments", "method": {"name": "r²SCAN with spin–orbit coupling, in the projected form, by second variation", "program": "dft", "known_error": "On insulators with first-row d³ or high-spin d⁵ ions in our tests, it missed the measured anisotropy by up to 0.35 meV per magnetic atom. On eight of those in the DFT code, second variation missed by up to 0.13 meV, which was half of that crystal's measured value, and gave the wrong sign for one with a tiny anisotropy. r²SCAN has no unique form for spins that can tilt. On 60 random magnets with small cells, in the DFT code but with older PAW data and coarser k-meshes, the spin–orbit part in its multicollinear form, which we trust less, differed from the projected form's by a median of 21%, and had the other sign for 6. In the projected form, second variation came within 10% of self-consistent runs for 56 of the 58 of those that had both."}, "notes": ["In the calculated order, spins are opposed in all of the Mn–Mn pairs at 3.15 Å and in none at 4.45 Å. The real crystal's pattern can be another.", "None of the insulators with first-row d³ or high-spin d⁵ ions that we set against measurement had a measured anisotropy over 0.3 meV per magnetic atom. Where the calculated one was larger, PBE and r²SCAN have differed by as much as a factor of two or three.", "The anisotropy is for 0 K, and includes the dipolar energy. We haven't tested the orbital moments against measurements.", "The remaining notes are on the crystal's structure and ground state.", "r²SCAN can choose the wrong magnetic order, or give one to a crystal that really has none."], "caution": "The crystal's structure or ground state is in some doubt; see the notes after the results.", "structure": {"origin_choice": 2, "cell": {"a": 4.45, "c": 7.487}, "sites": [["Na", "2c", 0.25, 0.25, 0.348], ["Mn", "2a", 0.75, 0.25, 0], ["Sb", "2c", 0.25, 0.25, 0.7798]], "relaxed_in": "r²SCAN", "starting_structure": "a calculated one from the Materials Project"}, "values": {"anisotropy_constant_MJ_per_m3": 0.92, "anisotropy_energy_meV_per_magnetic_atom": 0.43, "easy_axis": "c", "direction_is_clear_of_the_known_error": true, "orbital_moments_μB": {"spins along c": {"Mn": 0.034}, "spins along a": {"Mn": 0.027}}}, "ground_state": {"method": "r²SCAN", "program": "dft", "energy_above_hull_meV_per_atom": 0, "magnetic_order": "antiferromagnetic"}, "notes_on_the_results": {"notes": ["Spin–orbit coupling is added to the collinear state by second variation. In r²SCAN the spin moments within atomic spheres are Mn ±4.16 μB. Without spin–orbit coupling, and on a rough k-mesh, the gap is about 0.8 eV.", "The easy axis is c. Spins at right angles to it, along a, cost 0.43 meV per magnetic atom more, so K = 0.92 MJ/m³, to within about 0.04 from the k-points and their smearing.", "In meV per magnetic atom, the energy along a less that along c is made of +0.365 from spin–orbit coupling in second variation and +0.062 from the dipolar fields between the atoms (without a sample's shape). Half the change in each element's spin–orbit energy is Na +0.000, Mn +0.102, Sb +0.248. That splits what two elements cause together equally between them, and would add up to the first part if second order were exact.", "Orbital moments are means over a site's atoms, projected on orthogonalised (Löwdin) atomic orbitals, in second variation, and positive where parallel to the atom's spin.", "The dipolar part is summed over the spin density of the run without spin–orbit coupling. It leaves out each atom's field on itself, taking an atom to be all the points that lie nearest to it.", "In its projected form, r²SCAN sees the spin density only along the direction that is being tested, so a tilt of the spins away from that direction has no exchange field.", "The finest k-mesh has 2,916 points, with a smearing of 0.05 eV. The directions are compared by their free energies at that smearing. The PAW data and the cutoff, of 528 eV, are the defaults of the DFT code.", "The remaining notes are on the crystal's structure and ground state.", "Without a U, the gap in r²SCAN of a compound with moments on an open d shell can be several times too narrow."]}, "run_times": {"this_property": ["r²SCAN single point (6 atoms, 108 k-points, spin-polarised): 18 s on 4 vCPUs (Intel Xeon).", "NumPy and SciPy, dipolar sum over the spin density: 5 s on 4 vCPUs (Intel Xeon).", "r²SCAN single point with force-theorem magnetic anisotropy, continued from the converged state, 2 runs (6 atoms, 108 k-points, spin-polarised): 95 s (864-point k-mesh for the non-self-consistent bands) and 2.0 min (2,916-point k-mesh for the non-self-consistent bands) on 4 vCPUs (Intel Xeon).", "Together these used 16 vCPU-minutes."]}}